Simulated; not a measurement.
{"formula": "Zr3Mn4Si4", "space_group": "Immm", "property": "magnetic moments under pressure", "method": {"name": "r²SCAN, from cells of slightly less and more volume with the shape and atoms relaxed, at 0 K", "program": "dft", "known_error": "In our tests of r²SCAN on three strongly magnetic metals, the net moment's fall with pressure was within 12% of the measured one in two of them, but three times too small in YFe₂, and in 29 crystals whose d ln m/d ln V was 1 or more, another meta-GGA found no magnetic order in half, and typically differed by a factor of two in the rest."}, "notes": ["r²SCAN can give V, Cr or Mn moments that are too large, or that the real metal lacks, and may then make it far too soft. In one test, on ten metals in which a third or more of the atoms were of those elements and had at least 1 μB, three bulk moduli were 24 to 43% below the measured ones, and the rest within 18%.", "The remaining notes are on the crystal's structure and ground state.", "r²SCAN can give a metal moments that are too large, or that the real one lacks, and can choose the wrong order."], "values": {"log_moment_slope_with_log_volume": 1.4, "hydrostatic_bulk_modulus_GPa": 123}, "structure": {"cell": {"a": 3.866, "b": 6.755, "c": 13.121}, "sites": [["Zr", "2a", 0, 0, 0], ["Zr", "4j", 0.5, 0, 0.3763], ["Mn", "8l", 0, 0.306, 0.326], ["Si", "4h", 0, 0.1876, 0.5], ["Si", "4i", 0, 0, 0.2184]], "relaxed_in": "r²SCAN", "starting_structure": "a calculated one from the Alexandria database"}, "ground_state": {"method": "r²SCAN", "program": "dft", "energy_above_hull_meV_per_atom": 33, "magnetic_order": "antiferromagnetic"}, "notes_on_the_results": {"notes": ["With 2% less and more volume (steps of 0.02 in ln V), and the shape and atoms relaxed, in the same magnetic order, the pressure changes by +2.57 and −2.34 GPa, which is a bulk modulus of 123 GPa. Each 1% of volume changes a by 0.30%, b by 0.41% and c by 0.30%.", "The integral of the spin density's size, which is 1.31 μB per atom, changes by −2.85% when squeezed and by +2.77% when stretched, so d ln m/d ln V is 1.40."]}, "run_times": {"this_property": ["r²SCAN relaxation in a fixed cell, 6 runs (22 atoms, 270 k-points, spin-polarised): from 41 s (2 steps) to 72 s (3 steps) on 16 vCPUs (AMD EPYC), summing to 5.7 min."]}}